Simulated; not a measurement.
{"formula": "TiF3", "space_group": "C2/c", "property": "a structure, formation energy and energy above competing phases from up to four learned potentials", "method": {"name": "a look by learned potentials, starting from the crystal as relaxed in r²SCAN+U (U = 1.4 eV on Ti)", "program": "UPET 0.3.1; MACE 0.3.16; ASE 3.30", "run_in": "the learned potential PET-OMATPES", "as_run": ["Learned potentials relaxed the crystal again, with its symmetry kept, so the structure and all values here come from their relaxations and not from DFT's. They give no moments and no gap. This is PET-OMATPES's structure."], "in_general": "Up to four learned potentials, and not DFT, relax the crystal, its elements and its likeliest competing phases: PET-MAD 1.6 and PET-OMATPES, which learned r²SCAN, and PET-OMat and MACE-MPA-0, which learned PBE. The first that suits it gives the values. None has dispersion or tells magnetic orders apart. For nine in ten dense, nonmagnetic crystals, volume was within 1% of r²SCAN's, and energy above competing phases within 25 meV per atom. ASE relaxes each structure, and our own scripts compare their energies. A gas is taken as a solid, with a fixed correction to r²SCAN's gas in the potentials that learned that functional."}, "notes": ["potential | learned from | space group | volume (Å³ per atom) | formation energy (eV per atom) | height above the lowest mixture (meV per atom)", "PET-OMATPES learned plain r²SCAN, with no Hubbard U and no fitted references, so its energies aren't on the scale of a ground state in r²SCAN+U.", "Fixed settings of the potentials' relaxations of a crystal and its competing phases, unless a run says otherwise: BFGS moves the atoms and the cell together, in steps of up to 0.15 Å, until the forces are under 0.003 eV/Å or ten energies in a row lie within 0.04 meV per atom. It stops after 300 steps, or fewer in a cell of over 20 atoms, and has then settled only if its energy moved by under 2 meV per atom in the last fifth of those steps."], "caution": "Some of these results are doubtful; see the notes after them.", "values": {"volume_in_a_learned_potential_at_its_own_relaxed_structure_in_Å³_per_atom": 15.16, "formation_energy_in_a_learned_potential_at_its_own_relaxed_structures_in_eV_per_atom": -3.619, "energy_above_competing_phases_in_a_learned_potential_at_its_own_relaxed_structures_in_meV_per_atom": -173}, "structure": {"cell": {"a": 8.957, "b": 5.312, "c": 5.487, "beta": 122.1}, "sites": [["Ti", "4c", 0.25, 0.25, 0], ["F", "4e", 0, 0.6457, 0.25], ["F", "8f", 0.2007, 0.051, 0.2444]], "relaxed_in": "r²SCAN+U (U = 1.4 eV on Ti)", "starting_structure": "a measured one from the Crystallography Open Database"}, "notes_on_the_results": {"notes": ["Learned potentials relaxed the crystal again, with its symmetry kept, so the structure and all values here come from their relaxations and not from DFT's. They give no moments and no gap. This is PET-OMATPES's structure.", "Relaxed TiF₃: space group I4/mcm, which is within 0.1 Å of space group Pm-3m, 8 atoms in the primitive cell, 15.16 Å³ per atom, 2.87 g/cm³", "{\"group\": \"I4/mcm\", \"cell\": {\"a\": 5.551, \"c\": 7.873}, \"sites\": [[\"Ti\", \"4d\", 0, 0.5, 0], [\"F\", \"4b\", 0, 0.5, 0.25], [\"F\", \"8h\", 0.2455, 0.7455, 0]]}", "The crystal began in space group C2/c with 8 atoms in the primitive cell, and ended within 0.03 Å of this higher symmetry.", "Neighbours: Ti has 6 F (2 at 1.93, 2 at 1.97 and 2 at 2.00 Å) [TiF₆ octahedron]. F1 has 2 Ti at 1.97 Å (180° apart). F2 has 2 Ti at 1.93 and 2.00 Å (180° apart). The shortest Ti–Ti distance is 3.93 Å.", "PET-OMATPES | r²SCAN | Pm-3m | 15.16 | −3.619 | −173", "PET-OMat | PBE | Pm-3m | 15.43 | −3.328 | −216", "MACE-MPA-0 | PBE | Pm-3m | 15.52 | −3.317 | −202", "Each potential's energies are on its own scale. It relaxed the elements too, and the listed phases that were likeliest to compete: 5 compounds of other formulas. In PET-OMATPES the energy above these competing phases is −173 meV per atom, which is the height above the mixture.", "PET-MAD is left out, since it learned from calculations without spin. Given the above, the following numbers count as no result, and can be far off. PET-MAD gave a volume of 14.88 Å³ per atom, a formation energy of −3.587 eV per atom and a height of −184 meV per atom above the lowest mixture.", "In PET-OMATPES, the lowest mixture is 62% TiF₄ (from our own calculations, space group P-42_1m) and 38% TiF₂ (from the Materials Project, space group Fm-3m), by atoms. In PET-OMat, MACE-MPA-0 and PET-MAD, it is 94% TiF₄ (from the Materials Project, space group Pnma) and 6% elemental Ti (space group P6_3/mmc), by atoms.", "Relaxing the crystal took 13 steps in PET-OMATPES (from PET-MAD's result), 34 steps in PET-OMat and 27 steps in MACE-MPA-0."]}, "run_times": {"this_calculation": ["The learned potentials MACE-MPA-0, PET-MAD, PET-OMat and PET-OMATPES, relaxation in each, 11 runs: from 24 s (8 atoms) to 1.7 min (60 atoms) on 4 vCPUs (AMD EPYC), summing to 8.5 min."]}}